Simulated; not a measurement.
{"material": "amorphous TiO₂ on InGaSb₂", "family": "amorphous insulators on silicon, germanium and other cubic channels", "design": {"channel": "InGaSb2", "host": "Ti", "guest": null, "share": 0.4, "nitrogen": 0}, "what": "one periodic stack of amorphous TiO₂ and InGaSb₂(001), with two interfaces", "formula": "Ga24In24Ti56O124Sb40", "method": "A stack is periodic, with two abrupt interfaces on InGaSb₂(001), and has no native oxide, interlayer, hydrogen or fixed charge. Both of the channel's faces end in Ga and In. The insulator has just enough extra anions to take the electrons of the faces' cut bonds. The channel is an unstrained, ordered cell of eight atoms, and not a random alloy. The insulator was melted and quenched between the faces by the learned potential PET-MAD, with every mass set to 25 u, under restraints that keep the channel whole, its back bonds free of anions, the anions apart and the film unpolarised. Then r²SCAN relaxed it for up to about eight steps at one k-point, with the channel's inner planes held, and lined up the two sides by the potentials at their atoms. The insulator's edges are medians over 6 cells of the glass alone, which PET-MAD quenched and r²SCAN relaxed. They are from PBE0 with 1/ε∞ of exact exchange, in one snapshot of PET-MAD's zero-point and 300 K vibrations. The channel's edges are HSE06's at r²SCAN's lattice, with the valence edge raised as spin–orbit coupling raises r²SCAN's. The code is our DFT code, but for the channel's lattice and spin–orbit shift and the glass's ε∞, which are VASP's.", "check_against_measurements": {"summary": "This method failed its check, against internal photoemission from one group on 12 channels and photoemission from seven groups on silicon. Between channels, a change in the insulator's conduction edge over the channel's valence edge was 0.68 eV off (root mean square), where 0.5 was allowed and predicting no change gives 0.70. A change of insulator was 0.69 eV off for electrons, against 0.64, and 0.87 for holes, against 0.92. Without silica, both were about twice as far off as predicting no change. Against internal photoemission, the conduction edges of insulators other than silica lay 0.5 eV too low on silicon, on average, and 0.5 eV too high on germanium. Barriers for holes were 0.7 eV too high on average, and Al₂O₃'s and HfO₂'s on silicon 0.9 to 2.3 eV too high. Nine of the alloy channels weren't compared, SiGe among them. The channel's gap, which the barrier for electrons subtracts, is unchecked, as are the density, the permittivity and the bonds.", "properties": {}}, "caveats": ["The potential feels no long-range field, and it sets where the ions near the interface end up, and so the interface's dipole. Melting eight pairs again in r²SCAN moved their mean barriers by up to 0.7 eV, and the standard errors leave that out.", "A stack has a gap if r²SCAN gives it over 0.3 eV at its one k-point. The others are averaged in, and the mean is unsound if they are the majority.", "By our own rule, a cell is partly crystallised if its cations' strongest Bragg peak is over half a perfect crystal's. Glassy ones have 0.15 to 0.4 of it, and some lie between.", "The hybrid's gaps of these glasses can miss those of real films by about 2 eV either way. Silica's is 9.9 eV against a measured 8.9 (Afanas'ev and Stesmans, 2000)."], "caution": "Some of these results are doubtful; see the notes after them.", "this_stack": {"electron_barrier_ev": 1.832, "hole_barrier_ev": 2.709, "r2scan_gap_at_one_k_point_ev": 1.011}, "mean_of_all_stacks": {"electron_barrier_ev": 1.469, "hole_barrier_ev": 3.071, "percent_with_a_gap": 100.0}, "partly_crystallised": false, "strongest_bragg_peak_of_the_cations": 0.181, "mean_atom_of_the_channel_faces": {"bonds_to_insulator_anions": 2.125, "bonds_to_insulator_cations": 0.375, "bonds_along_the_face": 0.0, "share_with_under_four_bonds": 0.0}, "largest_force_left_ev_angstrom": 0.252, "quench_ps": 14.4, "structure_from_learned_potential": {"lattice_angstrom": [[12.697, 0.0, 0.0], [0.0, 12.697, 0.0], [0.0, 0.0, 32.559]], "sites_fractional": [["Ga", 0.9959, 0.0159, 0.4934], ["In", 0.2849, 0.3043, 0.4813], ["Ga", 0.9732, 0.5091, 0.4947], ["In", 0.25, 0.7508, 0.4956], ["Ga", 0.5149, 0.0315, 0.4893], ["In", 0.7278, 0.2246, 0.4711], ["Ga", 0.48, 0.4941, 0.4797], ["In", 0.8018, 0.8126, 0.4888], ["Sb", 0.1073, 0.3901, 0.443], ["Sb", 0.3861, 0.1381, 0.4378], ["Sb", 0.115, 0.8799, 0.4455], ["Sb", 0.3787, 0.6392, 0.4368], ["Sb", 0.6107, 0.3809, 0.4336], ["Sb", 0.8952, 0.1244, 0.4344], ["Sb", 0.6155, 0.8799, 0.4438], ["Sb", 0.8803, 0.6389, 0.4398], ["Ga", 0.0082, 0.2587, 0.3903], ["In", 0.2491, 0.0005, 0.3927], ["Ga", 0.0048, 0.7533, 0.3915], ["In", 0.2481, 0.5027, 0.3912], ["Ga", 0.5001, 0.2511, 0.387], ["In", 0.7478, 0.9976, 0.3908], ["Ga", 0.5049, 0.7568, 0.3907], ["In", 0.7558, 0.5077, 0.3901], ["Sb", 0.1164, 0.125, 0.3412], ["Sb", 0.3836, 0.375, 0.3412], ["Sb", 0.1164, 0.625, 0.3412], ["Sb", 0.3836, 0.875, 0.3412], ["Sb", 0.6164, 0.125, 0.3412], ["Sb", 0.8836, 0.375, 0.3412], ["Sb", 0.6164, 0.625, 0.3412], ["Sb", 0.8836, 0.875, 0.3412], ["Ga", 0.0, 0.0, 0.2925], ["In", 0.25, 0.25, 0.2925], ["Ga", 0.0, 0.5, 0.2925], ["In", 0.25, 0.75, 0.2925], ["Ga", 0.5, 0.0, 0.2925], ["In", 0.75, 0.25, 0.2925], ["Ga", 0.5, 0.5, 0.2925], ["In", 0.75, 0.75, 0.2925], ["Sb", 0.1164, 0.375, 0.2437], ["Sb", 0.3836, 0.125, 0.2437], ["Sb", 0.1164, 0.875, 0.2437], ["Sb", 0.3836, 0.625, 0.2437], ["Sb", 0.6164, 0.375, 0.2437], ["Sb", 0.8836, 0.125, 0.2437], ["Sb", 0.6164, 0.875, 0.2437], ["Sb", 0.8836, 0.625, 0.2437], ["Ga", 0.0, 0.25, 0.195], ["In", 0.25, 0.0, 0.195], ["Ga", 0.0, 0.75, 0.195], ["In", 0.25, 0.5, 0.195], ["Ga", 0.5, 0.25, 0.195], ["In", 0.75, 0.0, 0.195], ["Ga", 0.5, 0.75, 0.195], ["In", 0.75, 0.5, 0.195], ["Sb", 0.1164, 0.125, 0.1462], ["Sb", 0.3836, 0.375, 0.1462], ["Sb", 0.1164, 0.625, 0.1462], ["Sb", 0.3836, 0.875, 0.1462], ["Sb", 0.6164, 0.125, 0.1462], ["Sb", 0.8836, 0.375, 0.1462], ["Sb", 0.6164, 0.625, 0.1462], ["Sb", 0.8836, 0.875, 0.1462], ["Ga", 0.9911, 0.0092, 0.0994], ["In", 0.2433, 0.2538, 0.0956], ["Ga", 0.9996, 0.504, 0.0947], ["In", 0.2462, 0.7522, 0.0976], ["Ga", 0.4967, 0.0044, 0.0948], ["In", 0.7372, 0.2618, 0.099], ["Ga", 0.5003, 0.5016, 0.0982], ["In", 0.746, 0.7536, 0.0932], ["Sb", 0.1088, 0.3739, 0.0436], ["Sb", 0.3695, 0.1239, 0.0448], ["Sb", 0.0964, 0.8721, 0.0552], ["Sb", 0.3838, 0.626, 0.052], ["Sb", 0.5967, 0.37, 0.0465], ["Sb", 0.8779, 0.1426, 0.0543], ["Sb", 0.608, 0.8833, 0.0407], ["Sb", 0.8865, 0.6308, 0.0435], ["Ga", 0.9622, 0.2678, 0.9964], ["In", 0.2353, 0.9756, 0.0054], ["Ga", 0.029, 0.7423, 0.9955], ["In", 0.2674, 0.484, 0.0022], ["Ga", 0.4557, 0.2672, 0.9943], ["In", 0.7656, 0.0121, 0.0029], ["Ga", 0.4489, 0.7821, 0.0], ["In", 0.7564, 0.477, 0.0064], ["O", 0.7444, 0.1124, 0.9547], ["O", 0.7507, 0.8681, 0.6145], ["Ti", 0.1476, 0.697, 0.6787], ["O", 0.1282, 0.2053, 0.8845], ["Ti", 0.7735, 0.9444, 0.8049], ["Ti", 0.1335, 0.2222, 0.8218], ["O", 0.1739, 0.2103, 0.7681], ["O", 0.953, 0.851, 0.5905], ["Ti", 0.3891, 0.1548, 0.5696], ["O", 0.4881, 0.5618, 0.7897], ["Ti", 0.0027, 0.4042, 0.7911], ["O", 0.8856, 0.4071, 0.5157], ["O", 0.6297, 0.6948, 0.9274], ["Ti", 0.2402, 0.0925, 0.6432], ["O", 0.3086, 0.5661, 0.9474], ["O", 0.8606, 0.4172, 0.8809], ["O", 0.9064, 0.7192, 0.7776], ["Ti", 0.217, 0.489, 0.8505], ["Ti", 0.905, 0.4679, 0.9295], ["Ti", 0.0239, 0.7873, 0.7965], ["Ti", 0.8248, 0.9369, 0.5748], ["Ti", 0.7739, 0.0934, 0.903], ["O", 0.7126, 0.6437, 0.797], ["O", 0.2388, 0.3983, 0.8976], ["O", 0.5305, 0.5006, 0.9238], ["Ti", 0.5161, 0.7415, 0.8985], ["Ti", 0.1884, 0.0595, 0.909], ["O", 0.3647, 0.5256, 0.8671], ["Ti", 0.2692, 0.7085, 0.9528], ["O", 0.9847, 0.6362, 0.609], ["O", 0.8153, 0.0754, 0.8224], ["O", 0.1987, 0.6596, 0.6278], ["O", 0.1296, 0.5821, 0.8704], ["O", 0.006, 0.7989, 0.9415], ["O", 0.5849, 0.5818, 0.7069], ["O", 0.2767, 0.5597, 0.8023], ["O", 0.3131, 0.8321, 0.617], ["Ti", 0.2475, 0.1206, 0.7343], ["Ti", 0.1343, 0.9235, 0.7122], ["O", 0.519, 0.8363, 0.5686], ["O", 0.4328, 0.0301, 0.5369], ["Ti", 0.0674, 0.9872, 0.8326], ["Ti", 0.841, 0.0126, 0.7113], ["Ti", 0.9924, 0.7114, 0.5627], ["O", 0.9742, 0.7246, 0.8532], ["O", 0.4742, 0.9307, 0.6363], ["Ti", 0.2882, 0.2674, 0.8919], ["O", 0.2826, 0.9501, 0.8979], ["O", 0.1319, 0.7638, 0.5524], ["Ti", 0.3488, 0.8812, 0.7676], ["Ti", 0.8267, 0.1511, 0.6302], ["O", 0.0581, 0.0945, 0.5341], ["Ti", 0.2367, 0.6517, 0.7596], ["Ti", 0.4018, 0.9116, 0.579], ["O", 0.4293, 0.3118, 0.8964], ["O", 0.0949, 0.4728, 0.6466], ["Ti", 0.8371, 0.3549, 0.5629], ["O", 0.6288, 0.1135, 0.5053], ["O", 0.6783, 0.6649, 0.5753], ["O", 0.71, 0.4339, 0.5777], ["O", 0.9198, 0.0399, 0.6064], ["O", 0.7308, 0.3929, 0.6831], ["O", 0.3674, 0.1246, 0.7688], ["Ti", 0.542, 0.9875, 0.8509], ["O", 0.369, 0.4297, 0.5071], ["Ti", 0.1313, 0.4463, 0.6969], ["Ti", 0.266, 0.8381, 0.866], ["O", 0.0539, 0.0003, 0.8872], ["O", 0.9201, 0.2294, 0.5819], ["O", 0.6637, 0.4601, 0.8548], ["Ti", 0.3917, 0.521, 0.5628], ["O", 0.7806, 0.6271, 0.8758], ["O", 0.6281, 0.9696, 0.8095], ["Ti", 0.8902, 0.188, 0.7989], ["O", 0.286, 0.1537, 0.9277], ["O", 0.3268, 0.0479, 0.6], ["Ti", 0.4905, 0.5904, 0.663], ["Ti", 0.3921, 0.8614, 0.6683], ["O", 0.8838, 0.7186, 0.5295], ["O", 0.8274, 0.5724, 0.72], ["O", 0.9473, 0.9506, 0.6824], ["O", 0.8511, 0.2128, 0.887], ["O", 0.6681, 0.4498, 0.7678], ["Ti", 0.0125, 0.2043, 0.7125], ["O", 0.1457, 0.2087, 0.6108], ["O", 0.9091, 0.4356, 0.6006], ["O", 0.8587, 0.978, 0.9087], ["O", 0.1096, 0.3878, 0.5652], ["O", 0.5199, 0.1888, 0.9547], ["O", 0.4965, 0.4113, 0.5856], ["O", 0.5461, 0.639, 0.8577], ["O", 0.1406, 0.3944, 0.8162], ["Ti", 0.0464, 0.6847, 0.8972], ["Ti", 0.6606, 0.1668, 0.5602], ["O", 0.0237, 0.6574, 0.7], ["Ti", 0.9926, 0.2591, 0.9008], ["O", 0.4367, 0.7222, 0.6712], ["O", 0.2179, 0.5714, 0.7117], ["O", 0.2344, 0.9699, 0.7543], ["Ti", 0.012, 0.9246, 0.633], ["O", 0.0529, 0.8678, 0.7498], ["Ti", 0.0317, 0.1363, 0.5854], ["O", 0.8961, 0.1151, 0.744], ["O", 0.5268, 0.5492, 0.5285], ["O", 0.0242, 0.3835, 0.9229], ["O", 0.3207, 0.84, 0.5415], ["Ti", 0.4065, 0.6252, 0.826], ["O", 0.7161, 0.8707, 0.5401], ["O", 0.9899, 0.1905, 0.9501], ["Ti", 0.426, 0.365, 0.6302], ["O", 0.7842, 0.284, 0.8108], ["O", 0.5249, 0.1931, 0.5743], ["O", 0.2853, 0.2345, 0.5403], ["O", 0.3089, 0.8303, 0.9899], ["O", 0.2882, 0.2414, 0.8365], ["O", 0.9345, 0.198, 0.6665], ["O", 0.63, 0.0715, 0.8851], ["O", 0.2054, 0.066, 0.8369], ["Ti", 0.0296, 0.5009, 0.5953], ["O", 0.156, 0.6733, 0.9841], ["O", 0.1543, 0.8544, 0.8289], ["O", 0.4548, 0.117, 0.8579], ["O", 0.9896, 0.2862, 0.8329], ["O", 0.1941, 0.7548, 0.9068], ["Ti", 0.6993, 0.5034, 0.7181], ["O", 0.4617, 0.6046, 0.6001], ["O", 0.7814, 0.9286, 0.7495], ["O", 0.2655, 0.9758, 0.675], ["O", 0.4292, 0.8956, 0.7258], ["O", 0.1111, 0.3053, 0.6989], ["O", 0.3923, 0.947, 0.8184], ["Ti", 0.344, 0.0978, 0.8209], ["Ti", 0.9762, 0.9449, 0.9393], ["Ti", 0.2488, 0.7308, 0.5836], ["O", 0.2279, 0.7768, 0.7183], ["O", 0.9542, 0.9133, 0.8154], ["O", 0.2853, 0.1782, 0.6867], ["O", 0.3016, 0.4353, 0.5951], ["Ti", 0.8176, 0.6956, 0.8299], ["O", 0.9249, 0.5158, 0.7984], ["Ti", 0.6609, 0.3746, 0.6366], ["O", 0.6514, 0.2759, 0.8923], ["Ti", 0.6243, 0.5388, 0.808], ["O", 0.7535, 0.5098, 0.9435], ["O", 0.1301, 0.0047, 0.9561], ["Ti", 0.7532, 0.3391, 0.8602], ["O", 0.4048, 0.4762, 0.6667], ["O", 0.0387, 0.4743, 0.7391], ["O", 0.108, 0.6719, 0.7794], ["O", 0.8851, 0.9453, 0.5165], ["O", 0.3764, 0.7471, 0.8644], ["O", 0.7282, 0.2509, 0.6116], ["O", 0.2977, 0.6291, 0.546], ["Ti", 0.9471, 0.6003, 0.7441], ["O", 0.3768, 0.3772, 0.9731], ["O", 0.3461, 0.7382, 0.7845], ["O", 0.1053, 0.0786, 0.7096], ["O", 0.9558, 0.2906, 0.7569], ["O", 0.9163, 0.9519, 0.9877], ["O", 0.8828, 0.3859, 0.981], ["Ti", 0.61, 0.5403, 0.5781], ["O", 0.5438, 0.3113, 0.6548], ["O", 0.4297, 0.7345, 0.9458], ["O", 0.741, 0.2624, 0.5324], ["O", 0.9712, 0.5953, 0.9288], ["Ti", 0.4035, 0.4584, 0.9189], ["Ti", 0.6681, 0.5704, 0.9039], ["Ti", 0.5378, 0.1989, 0.901], ["O", 0.5413, 0.8758, 0.8845], ["O", 0.1112, 0.0237, 0.6197], ["Ti", 0.2182, 0.3169, 0.5826], ["O", 0.7712, 0.8265, 0.837], ["O", 0.0356, 0.571, 0.5394], ["O", 0.6145, 0.5211, 0.6358], ["O", 0.0269, 0.1139, 0.8099], ["O", 0.3453, 0.2433, 0.6151], ["Ti", 0.6519, 0.8026, 0.582], ["O", 0.7639, 0.0756, 0.6703], ["O", 0.1051, 0.8374, 0.662], ["O", 0.7407, 0.0638, 0.582]]}, "structure_after_r2scan": {"lattice_angstrom": [[12.697, 0.0, 0.0], [0.0, 12.697, 0.0], [0.0, 0.0, 32.559]], "sites_fractional": [["Ga", 0.9949, 0.9953, 0.4938], ["In", 0.2919, 0.2986, 0.4824], ["Ga", 0.9804, 0.4948, 0.4945], ["In", 0.2359, 0.729, 0.4923], ["Ga", 0.52, 0.0288, 0.4844], ["In", 0.7331, 0.2217, 0.4706], ["Ga", 0.4883, 0.4922, 0.4807], ["In", 0.7957, 0.7934, 0.4948], ["Sb", 0.1122, 0.3804, 0.4437], ["Sb", 0.3891, 0.1384, 0.4358], ["Sb", 0.1124, 0.8696, 0.4436], ["Sb", 0.382, 0.6323, 0.4372], ["Sb", 0.6141, 0.3763, 0.4341], ["Sb", 0.8984, 0.1176, 0.436], ["Sb", 0.6184, 0.8703, 0.4449], ["Sb", 0.8836, 0.6329, 0.4418], ["Ga", 0.0059, 0.2545, 0.3902], ["In", 0.248, 0.9981, 0.3932], ["Ga", 0.0004, 0.7492, 0.3906], ["In", 0.2471, 0.5001, 0.3914], ["Ga", 0.5016, 0.2526, 0.3857], ["In", 0.7469, 0.9944, 0.3918], ["Ga", 0.504, 0.7558, 0.3905], ["In", 0.7563, 0.5075, 0.3906], ["Sb", 0.1164, 0.125, 0.3412], ["Sb", 0.3836, 0.375, 0.3412], ["Sb", 0.1164, 0.625, 0.3412], ["Sb", 0.3836, 0.875, 0.3412], ["Sb", 0.6164, 0.125, 0.3412], ["Sb", 0.8836, 0.375, 0.3412], ["Sb", 0.6164, 0.625, 0.3412], ["Sb", 0.8836, 0.875, 0.3412], ["Ga", 0.0, 0.0, 0.2925], ["In", 0.25, 0.25, 0.2925], ["Ga", 0.0, 0.5, 0.2925], ["In", 0.25, 0.75, 0.2925], ["Ga", 0.5, 0.0, 0.2925], ["In", 0.75, 0.25, 0.2925], ["Ga", 0.5, 0.5, 0.2925], ["In", 0.75, 0.75, 0.2925], ["Sb", 0.1164, 0.375, 0.2437], ["Sb", 0.3836, 0.125, 0.2437], ["Sb", 0.1164, 0.875, 0.2437], ["Sb", 0.3836, 0.625, 0.2437], ["Sb", 0.6164, 0.375, 0.2437], ["Sb", 0.8836, 0.125, 0.2437], ["Sb", 0.6164, 0.875, 0.2437], ["Sb", 0.8836, 0.625, 0.2437], ["Ga", 0.0, 0.25, 0.195], ["In", 0.25, 0.0, 0.195], ["Ga", 0.0, 0.75, 0.195], ["In", 0.25, 0.5, 0.195], ["Ga", 0.5, 0.25, 0.195], ["In", 0.75, 0.0, 0.195], ["Ga", 0.5, 0.75, 0.195], ["In", 0.75, 0.5, 0.195], ["Sb", 0.1164, 0.125, 0.1462], ["Sb", 0.3836, 0.375, 0.1462], ["Sb", 0.1164, 0.625, 0.1462], ["Sb", 0.3836, 0.875, 0.1462], ["Sb", 0.6164, 0.125, 0.1462], ["Sb", 0.8836, 0.375, 0.1462], ["Sb", 0.6164, 0.625, 0.1462], ["Sb", 0.8836, 0.875, 0.1462], ["Ga", 0.9952, 0.005, 0.1001], ["In", 0.2464, 0.2496, 0.0957], ["Ga", 0.0008, 0.5017, 0.095], ["In", 0.2491, 0.7485, 0.0981], ["Ga", 0.4996, 0.0015, 0.0952], ["In", 0.7415, 0.2572, 0.0989], ["Ga", 0.5047, 0.4977, 0.0985], ["In", 0.748, 0.7508, 0.0932], ["Sb", 0.1104, 0.369, 0.044], ["Sb", 0.3724, 0.1174, 0.0451], ["Sb", 0.0952, 0.8639, 0.0551], ["Sb", 0.3864, 0.6197, 0.0523], ["Sb", 0.6014, 0.3656, 0.0463], ["Sb", 0.8849, 0.1376, 0.0548], ["Sb", 0.6105, 0.8789, 0.0407], ["Sb", 0.8864, 0.6243, 0.0427], ["Ga", 0.97, 0.2582, 0.9962], ["In", 0.2401, 0.9648, 0.0075], ["Ga", 0.0294, 0.7318, 0.9954], ["In", 0.2737, 0.4727, 0.0037], ["Ga", 0.4645, 0.2585, 0.9956], ["In", 0.7725, 0.0044, 0.0049], ["Ga", 0.4535, 0.7722, 0.0006], ["In", 0.7631, 0.4658, 0.005], ["O", 0.7563, 0.1111, 0.9579], ["O", 0.7525, 0.8643, 0.6202], ["Ti", 0.1551, 0.6762, 0.6778], ["O", 0.1401, 0.1864, 0.8832], ["Ti", 0.7885, 0.9346, 0.805], ["Ti", 0.1471, 0.2066, 0.8209], ["O", 0.1826, 0.1901, 0.7668], ["O", 0.9554, 0.8287, 0.5938], ["Ti", 0.4004, 0.1414, 0.5695], ["O", 0.4959, 0.5453, 0.7908], ["Ti", 0.0169, 0.3876, 0.7898], ["O", 0.8923, 0.3959, 0.5175], ["O", 0.6344, 0.6804, 0.9287], ["Ti", 0.2518, 0.0536, 0.6431], ["O", 0.3132, 0.5538, 0.9484], ["O", 0.8672, 0.4149, 0.8773], ["O", 0.9166, 0.703, 0.7775], ["Ti", 0.2255, 0.4752, 0.8514], ["Ti", 0.9092, 0.4536, 0.9276], ["Ti", 0.0341, 0.7707, 0.7965], ["Ti", 0.8265, 0.9164, 0.5783], ["Ti", 0.7808, 0.0911, 0.9061], ["O", 0.7193, 0.631, 0.7966], ["O", 0.247, 0.3819, 0.8981], ["O", 0.5368, 0.4875, 0.9248], ["Ti", 0.5218, 0.7289, 0.8998], ["Ti", 0.1978, 0.0436, 0.9098], ["O", 0.3718, 0.5115, 0.8682], ["Ti", 0.2733, 0.6948, 0.9563], ["O", 0.9965, 0.6162, 0.6111], ["O", 0.8308, 0.0656, 0.8209], ["O", 0.212, 0.648, 0.6268], ["O", 0.1369, 0.5673, 0.8717], ["O", 0.0097, 0.7873, 0.9412], ["O", 0.5895, 0.5679, 0.7077], ["O", 0.2845, 0.5511, 0.8043], ["O", 0.3447, 0.8145, 0.6083], ["Ti", 0.266, 0.103, 0.7345], ["Ti", 0.1597, 0.8969, 0.7129], ["O", 0.5223, 0.8438, 0.556], ["O", 0.4286, 0.0309, 0.5296], ["Ti", 0.0785, 0.9712, 0.8324], ["Ti", 0.8481, 0.0015, 0.7106], ["Ti", 0.9947, 0.6915, 0.5645], ["O", 0.9811, 0.708, 0.8532], ["O", 0.536, 0.8607, 0.6364], ["Ti", 0.2991, 0.2518, 0.8921], ["O", 0.2925, 0.9354, 0.8975], ["O", 0.1345, 0.7458, 0.5519], ["Ti", 0.3819, 0.8667, 0.7663], ["Ti", 0.8409, 0.1379, 0.6282], ["O", 0.0645, 0.0705, 0.534], ["Ti", 0.2487, 0.6387, 0.7589], ["Ti", 0.3983, 0.901, 0.5633], ["O", 0.4386, 0.2995, 0.8973], ["O", 0.112, 0.4591, 0.6471], ["Ti", 0.8431, 0.3428, 0.5643], ["O", 0.6362, 0.1034, 0.5043], ["O", 0.6587, 0.6702, 0.588], ["O", 0.7229, 0.4314, 0.5792], ["O", 0.9316, 0.0213, 0.6077], ["O", 0.7423, 0.3782, 0.6833], ["O", 0.3825, 0.1177, 0.7692], ["Ti", 0.5553, 0.976, 0.8527], ["O", 0.3789, 0.4232, 0.508], ["Ti", 0.1469, 0.4274, 0.6971], ["Ti", 0.2677, 0.8183, 0.8691], ["O", 0.0649, 0.9852, 0.8868], ["O", 0.9336, 0.2099, 0.5817], ["O", 0.6698, 0.4456, 0.8534], ["Ti", 0.3972, 0.5033, 0.5629], ["O", 0.7842, 0.6168, 0.8756], ["O", 0.6449, 0.9624, 0.8123], ["Ti", 0.9069, 0.1748, 0.7968], ["O", 0.2949, 0.139, 0.9284], ["O", 0.3475, 0.0275, 0.5997], ["Ti", 0.4935, 0.5662, 0.6641], ["Ti", 0.4203, 0.8313, 0.6634], ["O", 0.8784, 0.6954, 0.5353], ["O", 0.8343, 0.5582, 0.7202], ["O", 0.9433, 0.9272, 0.6823], ["O", 0.8619, 0.2079, 0.8882], ["O", 0.6777, 0.4344, 0.7663], ["Ti", 0.0331, 0.1821, 0.7113], ["O", 0.1613, 0.1823, 0.6093], ["O", 0.9229, 0.4127, 0.6033], ["O", 0.8679, 0.9778, 0.9095], ["O", 0.1203, 0.3703, 0.5665], ["O", 0.5309, 0.1811, 0.9561], ["O", 0.5081, 0.3964, 0.5827], ["O", 0.5521, 0.6258, 0.8594], ["O", 0.1543, 0.3787, 0.8158], ["Ti", 0.0516, 0.6699, 0.898], ["Ti", 0.6716, 0.1509, 0.5583], ["O", 0.0324, 0.6381, 0.7], ["Ti", 0.0052, 0.2398, 0.9013], ["O", 0.4241, 0.6929, 0.6737], ["O", 0.2301, 0.5543, 0.7125], ["O", 0.2652, 0.9507, 0.7521], ["Ti", 0.0161, 0.9046, 0.6346], ["O", 0.0722, 0.8558, 0.7516], ["Ti", 0.0428, 0.1142, 0.585], ["O", 0.9187, 0.0969, 0.7426], ["O", 0.5385, 0.5441, 0.5298], ["O", 0.0284, 0.3677, 0.9202], ["O", 0.3123, 0.8344, 0.5303], ["Ti", 0.4156, 0.6109, 0.8271], ["O", 0.7179, 0.8567, 0.5473], ["O", 0.0036, 0.1764, 0.9514], ["Ti", 0.4417, 0.3476, 0.6284], ["O", 0.8013, 0.2725, 0.81], ["O", 0.5376, 0.1706, 0.5759], ["O", 0.2956, 0.2246, 0.5405], ["O", 0.3132, 0.8203, 0.991], ["O", 0.3002, 0.2256, 0.8365], ["O", 0.9575, 0.1761, 0.6658], ["O", 0.6388, 0.0584, 0.8896], ["O", 0.2196, 0.0475, 0.8339], ["Ti", 0.0402, 0.4816, 0.5958], ["O", 0.1573, 0.6627, 0.9857], ["O", 0.1621, 0.8356, 0.8304], ["O", 0.4664, 0.105, 0.8599], ["O", 0.0029, 0.2705, 0.8314], ["O", 0.1982, 0.7396, 0.9096], ["Ti", 0.7064, 0.4894, 0.7166], ["O", 0.4656, 0.5842, 0.6029], ["O", 0.7868, 0.9204, 0.7498], ["O", 0.2885, 0.9353, 0.6702], ["O", 0.4524, 0.8725, 0.7211], ["O", 0.1334, 0.2862, 0.6985], ["O", 0.4218, 0.9402, 0.8155], ["Ti", 0.359, 0.0831, 0.821], ["Ti", 0.9836, 0.9349, 0.9401], ["Ti", 0.2567, 0.7171, 0.5821], ["O", 0.2334, 0.7553, 0.7183], ["O", 0.9643, 0.8984, 0.8152], ["O", 0.3058, 0.1418, 0.6846], ["O", 0.3119, 0.4201, 0.5952], ["Ti", 0.8244, 0.6837, 0.8297], ["O", 0.9373, 0.4989, 0.7966], ["Ti", 0.675, 0.3607, 0.6358], ["O", 0.6643, 0.2603, 0.8915], ["Ti", 0.6337, 0.5226, 0.8064], ["O", 0.759, 0.494, 0.9417], ["O", 0.1372, 0.9896, 0.9565], ["Ti", 0.7649, 0.3277, 0.8586], ["O", 0.4135, 0.4501, 0.6687], ["O", 0.0503, 0.4566, 0.7377], ["O", 0.1185, 0.6571, 0.7789], ["O", 0.8882, 0.9229, 0.5181], ["O", 0.3822, 0.7348, 0.8638], ["O", 0.7465, 0.2427, 0.61], ["O", 0.3079, 0.6174, 0.5461], ["Ti", 0.9554, 0.5823, 0.744], ["O", 0.3828, 0.3667, 0.974], ["O", 0.3619, 0.7257, 0.7825], ["O", 0.129, 0.0516, 0.7064], ["O", 0.9739, 0.2734, 0.755], ["O", 0.9197, 0.94, 0.9875], ["O", 0.8881, 0.3724, 0.9792], ["Ti", 0.6141, 0.5349, 0.5801], ["O", 0.5596, 0.2911, 0.6517], ["O", 0.4337, 0.7244, 0.9465], ["O", 0.748, 0.2531, 0.5323], ["O", 0.9767, 0.5808, 0.9296], ["Ti", 0.4096, 0.445, 0.9204], ["Ti", 0.6717, 0.5584, 0.9029], ["Ti", 0.5483, 0.1877, 0.9024], ["O", 0.5516, 0.862, 0.8853], ["O", 0.1238, 0.9952, 0.619], ["Ti", 0.2278, 0.2974, 0.5842], ["O", 0.782, 0.8143, 0.8369], ["O", 0.0413, 0.554, 0.5403], ["O", 0.6179, 0.5007, 0.6376], ["O", 0.0394, 0.0983, 0.8104], ["O", 0.3594, 0.2308, 0.6145], ["Ti", 0.6337, 0.8091, 0.593], ["O", 0.7751, 0.0737, 0.6709], ["O", 0.1114, 0.8182, 0.6643], ["O", 0.7553, 0.0546, 0.5826]]}, "definitions": "The barrier for holes is the channel's valence edge less the insulator's, and that for electrons is the insulator's conduction edge less the channel's. By our own rule, the glass's valence edge passes over one filled level for every 20 anions, which in oxides usually puts it 0.2 to 0.7 eV under the highest, and with nitrogen can put it further. Its conduction edge passes over up to as many empty levels that are spread over fewer than ten atoms.", "notes_on_the_results": {"caveats": ["The channel has next to no gap in this calculation, and any that the real one has would lower the barrier for electrons."]}, "run_times": ["r²SCAN and HSE06 on the channel's crystal in our DFT code (8 atoms): 296 s on 16 vCPUs (Intel Xeon).", "melt, quench and vibrations of the glass with PET-MAD, 6 runs (105 atoms): 1,273 to 3,228 s each on 4 vCPUs (AMD EPYC, Intel Xeon).", "r²SCAN relaxation of the glass in our DFT code, 6 runs (105 atoms): 143 to 1,404 s each on 16 vCPUs (AMD EPYC, Intel Xeon).", "levels of the glass in our DFT code, once with HSE06 and twice with dielectric-dependent PBE0, 6 runs (105 atoms): 282 to 732 s each on 16 vCPUs (AMD EPYC).", "melt and quench of the insulator on the channel with PET-MAD, 10 runs (268 atoms): 802 to 1,639 s each on 16 vCPUs (AMD EPYC, Intel Xeon).", "r²SCAN relaxation of the stack in our DFT code, 10 runs (268 atoms): 388 to 1,316 s each on 16 vCPUs (AMD EPYC, Intel Xeon)."]}